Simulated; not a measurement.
{"formula": "Ti6CuAl3", "space_group": "P2_1/m", "property": "magnetic ground state among collinear orders", "method": {"name": "r²SCAN", "program": "dft", "known_error": "On metals with no moment on V to Ni or in an f shell in our tests, it told rightly whether a magnet has a net moment or is an antiferromagnet in 4 of 7, gave moments to 7 of 18 that have no magnetic order, and made weak magnets' moments several times too large. Its competing phases and elements may have used any of our builds. Put on one zero, their energies agreed within 0.13 meV per atom in nine of ten, but about one magnetic run in fifty ended in another state."}, "notes": ["The moments are spins alone, and a site's is that within a sphere whose radius is about 0.4 of its atom's shortest bond.", "A label such as Ti1 counts that element's sites, in the structure's order.", "r²SCAN can give a metal moments that are too large, or that the real one lacks, and can choose the wrong order."], "caution": "Some of these results are doubtful; see the notes after them.", "values": {"magnetic_order": "antiferromagnetic", "kind_of_order_is_decided_in_this_method": true, "net_moment_μB_per_formula_unit": 0.0, "site_moments_μB": {"Ti1": [0.74, -0.74], "Ti2": [0.37, -0.37], "Ti3": [0.57, -0.57], "Ti4": [0.56, -0.56], "Ti5": [0.64, -0.64], "Ti6": [0.27, -0.27], "Cu": [0.04, -0.04]}, "list_of_orders": [{"order": "the ground state's order (spins opposed in all of the Ti1–Ti5 pairs at 2.80 Å, 2/3 of the Ti1–Ti6 pairs at 2.81 Å, all of the Ti1–Ti2 pairs at 2.87 Å, all of the Ti5–Ti6 pairs at 2.89 Å and all of the Ti2–Ti3 pairs at 2.99 Å)", "energy_meV_per_magnetic_atom": -9.0}, {"order": "spins opposed in none of the Ti1–Ti5 pairs at 2.80 Å, all of the Ti1–Ti6 pairs at 2.81 Å, all of the Ti1–Ti2 pairs at 2.87 Å, all of the Ti5–Ti6 pairs at 2.89 Å and all of the Ti2–Ti3 pairs at 2.99 Å", "energy_meV_per_magnetic_atom": -5.6}, {"order": "spins opposed in all of the Ti1–Ti5 pairs at 2.80 Å, 2/3 of the Ti1–Ti6 pairs at 2.81 Å and all of the Ti5–Ti6 pairs at 2.89 Å (0.4 to 0.7 μB on only 5/6 of the Ti)", "energy_meV_per_magnetic_atom": -4.6}, {"order": "spins opposed in none of the Ti1–Ti5 pairs at 2.80 Å, all of the Ti1–Ti6 pairs at 2.81 Å, all of the Ti1–Ti2 pairs at 2.87 Å, all of the Ti5–Ti6 pairs at 2.89 Å and none of the Ti2–Ti3 pairs at 2.99 Å", "energy_meV_per_magnetic_atom": 0}]}, "structure": {"cell": {"a": 7.649, "b": 4.57, "c": 9.779, "beta": 110.47}, "sites": [["Ti", "2e", 0.0024, 0.25, 0.1543], ["Ti", "2e", 0.0051, 0.25, 0.6686], ["Ti", "2e", 0.2165, 0.25, 0.4615], ["Ti", "2e", 0.4129, 0.25, 0.2783], ["Ti", "2e", 0.6081, 0.25, 0.0682], ["Ti", "2e", 0.7959, 0.25, 0.8585], ["Cu", "2e", 0.5951, 0.25, 0.563], ["Al", "2e", 0.2049, 0.25, 0.9698], ["Al", "2e", 0.398, 0.25, 0.7637], ["Al", "2e", 0.8073, 0.25, 0.3683]], "relaxed_in": "r²SCAN", "starting_structure": "a calculated one from the Alexandria database"}, "ground_state": {"method": "r²SCAN", "program": "dft", "energy_above_hull_meV_per_atom": 53}, "notes_on_the_results": {"notes": ["By their coarse meshes of k-points, the list's energies can be several meV off.", "Spins are parallel out to 2.71 Å, and opposed in all of the Ti1–Ti5 pairs at 2.83 Å and in none of the Ti5–Ti5 pairs at 2.86 Å. That leaves out the Ti atoms with smaller moments.", "This is the lowest state found from 59 collinear starts. The list's distances and energies, per magnetic atom, are from rougher runs with fewer k-points, on the structure relaxed from parallel spins. With the two compared states relaxed and with the full k-points, this state lies 11.0 meV per magnetic atom below the state that parallel spins led to. Some spins of a parallel start turned over by themselves, so there is no relaxed parallel state to compare with. The list leaves out further states, from −3.2 up. The atoms that count as magnetic here are 5/6 of the Ti."]}}